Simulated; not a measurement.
{"formula": "Ba3Al2Sb4", "space_group": "Pnma", "property": "relaxed structure and formation energy", "method": {"name": "r²SCAN+rVV10", "program": "dft"}, "notes": ["A learned potential took the relaxation's first steps, and DFT finished it. No distortion of lower symmetry was looked for, except any that an order of spins or orbitals brings, so the crystal may be unstable against one.", "The values with spin–orbit coupling rest on a further run, with no atom moved. All the others leave it out.", "The hull is built from a list of measured and predicted phases of these elements, in the same method. Most of those were relaxed by a learned potential and then loosely by DFT, which in a few left the potential's cell as it was.", "A label such as Ba1 counts that element's sites, in the structure's order.", "The formation energy is relative to bcc Ba, fcc Al and rhombohedral Sb.", "Our list of phases has no other structure of this formula, so none was compared.", "Without spin–orbit coupling, a narrow gap in r²SCAN+rVV10 of a compound of Sb, Te, Hg or Tl can be too wide as well as too narrow.", "With spin–orbit coupling a gap in r²SCAN+rVV10 is usually too narrow, so it needn't be nearer the real one than the gap without."], "caution": "Some of these results are doubtful; see the notes after them.", "structure": {"cell": {"a": 7.904, "b": 12.442, "c": 12.642}, "sites": [["Ba", "4c", 0.0883, 0.25, 0.2482], ["Ba", "8d", 0.0878, 0.0709, 0.864], ["Al", "8d", 0.061, 0.1284, 0.5399], ["Sb", "4c", 0.3292, 0.25, 0.4722], ["Sb", "4c", 0.4047, 0.25, 0.8153], ["Sb", "8d", 0.1663, 0.5628, 0.6128]], "relaxed_in": "r²SCAN+rVV10", "before_relaxation": {"source": "a guess, made by putting other elements into another crystal's structure, and relaxing or resizing it with learned potentials", "space_group": "Pnma", "cell": {"a": 7.957, "b": 12.624, "c": 12.625}, "sites": [["Ba", "4c", 0.0873, 0.25, 0.2463], ["Ba", "8d", 0.0868, 0.0733, 0.8638], ["Al", "8d", 0.0609, 0.1272, 0.5391], ["Sb", "4c", 0.3258, 0.25, 0.4729], ["Sb", "4c", 0.407, 0.25, 0.8171], ["Sb", "8d", 0.1666, 0.5614, 0.6134]]}}, "values": {"formation_energy_eV_per_atom": -0.947, "energy_above_hull_meV_per_atom": 3, "cohesive_energy_eV_per_atom": 3.76, "band_gap_eV": 0.85, "gap_is_direct": false, "least_direct_gap_eV": 0.96, "density_g_per_cm3": 5.09, "volume_Å3_per_atom": 34.53, "magnetic_order": "none", "formation_energy_with_spin_orbit_eV_per_atom": -0.947, "band_gap_with_spin_orbit_eV": 0.67, "least_direct_gap_with_spin_orbit_eV": 0.79, "dimensions_of_bonding": 3, "is_polar": false, "nearest_neighbours_Å": {"Al–Sb": 2.68, "Ba–Sb": 3.41}, "neighbours": {"Ba1": "6 Sb at 3.41 to 3.54 Å and 2 Ba at 3.95 Å", "Ba2": "7 Sb (6 at 3.41 to 3.74 and 1 at 4.27 Å), 2 Al at 4.00 and 4.16 Å and 1 Ba at 4.11 Å [1 more Sb at 4.88 Å]", "Al": "4 Sb (2 at 2.68, 1 at 2.74 and 1 at 2.76 Å) and 1 Al at 3.03 Å", "Sb1": "2 Al at 2.74 Å (67° apart) and 6 Ba (4 at 3.41 to 3.66 and 2 at 4.27 Å)", "Sb2": "2 Al at 2.68 Å (69° apart) and 4 Ba (2 at 3.41 and 2 at 3.49 Å)", "Sb3": "2 Al at 2.68 and 2.76 Å (80° apart) and 5 Ba at 3.48 to 3.74 Å"}, "shortest_distances_of_other_pairs_Å": {"Ba–Al": 3.99}, "lowest_mixture_of_other_formulas": [{"formula": "Ba7Al4Sb9", "space_group": "Pmmn", "share_of_atoms": 0.952, "formation_energy_eV_per_atom": -0.989, "structure_is_from": "the Materials Project"}, {"formula": "AlSb", "space_group": "F-43m", "share_of_atoms": 0.032, "formation_energy_eV_per_atom": -0.238, "structure_is_from": "the Materials Project"}, {"formula": "Al", "share_of_atoms": 0.016}], "energy_above_that_mixture_meV_per_atom": 3}, "notes_on_the_results": {"notes": ["The relaxed crystal is itself among the listed phases, one built by analogy with a form of Ba₃Al₂As₄.", "No moments survive from a start with parallel spins.", "The band gap is indirect, from Γ to the zone-boundary point k = (0, 0.5, 0.5). The least direct gap lies at Γ. Here k is in the reciprocal axes of the conventional cell.", "Its band edges weren't searched for again with spin–orbit coupling, so its gap with that may be too wide."], "on_the_method": {"known_error": "On compounds with a large volume per atom in our tests, it missed measured formation enthalpies by 0.06 eV per atom and volumes by 1.7% on average. Its competing phases and elements may have used any of our builds. Put on one zero, their energies agreed within 0.13 meV per atom in nine of ten, but about one magnetic run in fifty ended in another state."}}, "run_times": {"relaxation_and_ground_state": ["The learned potential PET-MAD, first guess at the structure, which DFT may not use (36 atoms): 10 s on 4 vCPUs (AMD EPYC).", "r²SCAN+rVV10 single point, 3 runs (36 atoms): from 11 s (12 k-points) to 22 s (12 k-points, spin-polarised) on 16 vCPUs (AMD EPYC), summing to 49 s.", "r²SCAN+rVV10 relaxation (36 atoms, 16 k-points, 6 steps): 31 s on 16 vCPUs (AMD EPYC).", "r²SCAN+rVV10 single point with band energies, 3 runs (36 atoms, 24 k-points): from 20 s (bands at 7 k-points) to 60 s (bands at 55 k-points) on 16 vCPUs (AMD EPYC), summing to 1.9 min.", "r²SCAN+rVV10+SOC single point with band energies (36 atoms, 12 k-points, bands at 13 k-points): 73 s on 16 vCPUs (AMD EPYC).", "Together these used 72 vCPU-minutes."]}}